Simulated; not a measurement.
{"formula": "Sr2ZnN2", "space_group": "I4/mmm", "property": "elastic stiffness", "method": {"name": "r²SCAN, from the stresses under strains of about 1% with the atoms relaxed, at 0 K", "program": "dft", "known_error": "In our tests of r²SCAN on semiconductors and insulators without moments, the bulk modulus was typically 6% from the measured one (167 crystals), and the shear modulus 4%, mostly too high (57)."}, "notes": ["The constants are the independent ones, in Voigt's notation, with x along a and y in the plane of a and b.", "The first three moduli are a polycrystal's, as Hill's means of Reuss's and Voigt's bounds, and they give the sound speeds and the Debye temperature. The hydrostatic bulk modulus is a single crystal's, in the limit of zero pressure. The minimum conductivity is Cahill's estimate of what vibrations alone would carry in the same solid fully disordered, at high temperature, and isn't the crystal's.", "An elastically stable crystal can still have unstable vibrations.", "The remaining notes are on the crystal's structure and ground state.", "The gap in r²SCAN is typically 20 to 30% too narrow, by our tests."], "values": {"bulk_modulus_GPa": 72.7, "shear_modulus_GPa": 37.9, "young_modulus_GPa": 96.9, "poisson_ratio": 0.28, "elastically_stable": true, "elastic_constants_GPa": {"C11": 128, "C12": 33.0, "C13": 39.5, "C33": 184, "C44": 23.0, "C66": 50.3}, "density_g_per_cm3": 4.7, "hydrostatic_bulk_modulus_GPa": 71.5, "bulk_modulus_bounds_GPa": [71.5, 73.8], "shear_modulus_bounds_GPa": [34.6, 41.2], "universal_anisotropy_index": 0.97, "bulk_over_shear_modulus": 1.92, "young_moduli_along_x_y_z_GPa": [115, 115, 164], "linear_compressibilities_along_x_y_z_per_TPa": [5.44, 5.44, 3.11], "longitudinal_sound_speed_km_per_s": 5.12, "transverse_sound_speed_km_per_s": 2.84, "mean_sound_speed_km_per_s": 3.16, "debye_temperature_K": 353, "minimum_lattice_thermal_conductivity_W_per_m_K": 0.84}, "structure": {"cell": {"a": 3.853, "c": 12.778}, "sites": [["Sr", "4e", 0, 0, 0.3415], ["Zn", "2a", 0, 0, 0], ["N", "4e", 0, 0, 0.1424]], "relaxed_in": "r²SCAN", "starting_structure": "a measured one from the Crystallography Open Database"}, "ground_state": {"method": "r²SCAN", "program": "dft", "energy_above_hull_meV_per_atom": 0, "magnetic_order": "none"}, "run_times": {"this_property": ["r²SCAN relaxation in a fixed cell for the elastic constants, 4 runs (5 atoms, 243 k-points, 5 steps): 16 to 22 s each on 4 vCPUs (AMD EPYC), summing to 75 s."]}}